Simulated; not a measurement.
{"formula": "CsDyS4", "space_group": "P4/nbm", "property": "point defect", "of": {"defect": "Se on S's site"}, "method": {"name": "HSE06 supercell at one k-point, with the atoms held where r²SCAN+rVV10 left them after a search in PBEsol, and corrected for its size", "program": "VASP 6.6.1, with our DFT code for the band gap and the permittivities, and pydefect 0.10.1 for the correction"}, "notes": ["Charges from +2 to −2 were calculated, in a supercell of 48 atoms whose images lie 11.9 Å apart. There, at one mean-value k-point, away from Γ, VASP relaxed 15 defect structures with PBEsol, and then, with r²SCAN+rVV10, the best at each charge that the defect held. A relaxation stops, often at its first step in the second functional, once it is predicted to gain under 4 meV more in the first or 8 meV in the second, and that gain is counted. One that runs out of steps may have up to 50 meV left. The size correction (after Kumagai and Oba) uses a static permittivity of 7.0 to 10.0 by axis.", "An electron that might trap itself beside it wasn't sought. Only the nearest neighbours are listed, so longer bonds may be left out.", "The remaining notes are on the crystal's structure and ground state.", "Dy is calculated as trivalent, with its 4f electrons held in the core, so their moment and levels are left out. Its PAW file is pslibrary's, regenerated with an added f projector that was set by agreement with VASP.", "The gap in r²SCAN+rVV10 is typically 20 to 30% too narrow, by our tests."], "caution": "Some of these results are doubtful; see the notes after them.", "values": {"host_band_gap_eV": 1.99, "stable_charges": null, "transition_levels": [{"charges": "0/-2", "above_valence_band_eV": null, "below_conduction_band_eV": null}]}, "structure": {"origin_choice": 2, "cell": {"a": 5.931, "c": 8.568}, "sites": [["Cs", "2a", 0.25, 0.25, 0], ["Dy", "2b", 0.25, 0.25, 0.5], ["S", "8m", 0.1245, 0.8755, 0.3125]], "relaxed_in": "r²SCAN+rVV10", "starting_structure": "a calculated one from the Alexandria database"}, "ground_state": {"method": "r²SCAN+rVV10", "program": "our DFT code", "energy_above_hull_meV_per_atom": 2, "magnetic_order_without_4f_moments": "none"}, "notes_on_the_results": {"notes": ["VASP then ran HSE06 on three of the defect's structures and on the perfect cell, with the atoms held. Those are the states that were stable in r²SCAN or might become so, and the hybrid hasn't tested any other charge. The valence-band top is the perfect cell's highest level, moved by r²SCAN's step from its k-point to the true top, and the gap of 2.0 eV is HSE06's by our DFT code. The 4f electrons of Dy are held in the core, so any band edge, level or trapping that they would bring is left out.", "The study in r²SCAN has these doubts. At a charge of −2, but for the move of the conduction-band bottom to HSE06's, electrons are bound hardly more deeply than in the perfect crystal, if at all, and may lie on the host. So that charge isn't counted. Whether a charge more negative than 0 is stable isn't known, since that turns on an energy that this method can't give. The hybrid ran only on its structures, so a level beside a charge of −2 isn't settled here either.", "As the Fermi level rises through the gap, the defect's charge seems to go from 0 to −2. (0/−2) isn't settled, and came out 1.84 eV above the valence-band top and 0.15 eV below the conduction-band bottom. It takes more than one electron at once, but there the charge −1 lies 0.00 eV higher, so near that a negative U isn't shown. No positive state was found to be stable in the gap.", "Counting from the valence-band top, the study from r²SCAN+rVV10's energies, in the same gap, has (0/−2) at 1.64 eV. Not all of that study's levels are settled.", "At a charge of 0, it has 1 S at 2.24 Å, where S had 1 S at 2.11 Å. At a charge of −2, it has 3 S at 2.71 to 3.14 Å and 2 Dy at 2.79 Å, where S had 3 S at 2.11 to 3.31 Å and 2 Dy at 2.84 Å, and lies 0.3 Å off the site.", "That near the conduction-band bottom, and at so high a charge, (0/−2) may not lie in the gap at all, given the error of the correction for the cell's size."], "on_the_method": {"known_error": "This sort of defect wasn't checked systematically, but donors' levels deeper than 0.1 eV were 0.3 eV from measured ones on average, and anion vacancies' 0.5 eV."}}, "run_times": {"this_property": ["Our DFT code, r²SCAN single point, 2 runs (12 atoms): 5 s (36 k-points) and 10 s (150 k-points) on 4 vCPUs (AMD EPYC).", "Our DFT code, r²SCAN single point with band energies (12 atoms, 36 k-points, bands at 65 k-points): 7 s on 16 vCPUs (AMD EPYC).", "Our DFT code, r²SCAN single point with band energies, 2 runs (12 atoms): 7 s (36 k-points, bands at 17 k-points) and 8 s (64 k-points, bands at 4 k-points) on 4 vCPUs (AMD EPYC).", "Our DFT code, HSE06 single point with band energies (12 atoms, 64 k-points, bands at 1 k-point): 84 s on 16 vCPUs (AMD EPYC).", "Our DFT code, r²SCAN DFPT Γ-point phonons, permittivity and Born charges with their ground state (12 atoms, 64 k-points, 64-point k-mesh for the field's response in a reduced basis, 672-point k-mesh for the sum of the electric susceptibility): 3.4 min on 16 vCPUs (AMD EPYC).", "pydefect, finite-size charge corrections, 16 runs: 2 to 3 s each on 4 vCPUs, summing to 41 s.", "Its runs, timed or not, include those on the perfect crystal, and the semilocal search for the defect's structures."]}}